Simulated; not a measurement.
{"formula": "Cu2ZrAl", "space_group": "Fm-3m", "property": "optical response and colour of a metal", "method": {"name": "r²SCAN", "program": "dft", "known_error": "In our tests on 21 metals, its reflectance near 633 nm missed the measured one by 4 percentage points in the median, but by 19 to 28 in copper, TiN and AuAl₂, and in an earlier test by 38 in VN."}, "notes": ["The spectrum is that of independent particles, without local fields or spin–orbit coupling. The free electrons' damping isn't calculated, but taken as 0.1 eV. The transitions between bands are smeared by 0.1 eV, and their lifetimes, which would smooth peaks and dips, are left out.", "A reflectance is a flat surface's at normal incidence, and the colour is that of its mirror reflection in daylight. They and ε are means over polarisations. The film is free-standing and has that mean ε, and the sunlight is AM1.5G. The sphere is far smaller than the wavelength, and a value for a range is a mean over photon energy. The dip is the lowest clear local minimum from 390 to 750 nm, and its place is only rough.", "r²SCAN puts the filled d bands of Cu too high, so any transitions from them begin too low, in a true metal by some tenths of an eV.", "The lowest plasmon is taken as the first energy at which ε₁ rises through zero with an ε₂ under 2, or under 5 if that zero is sharp. The strongest peak of energy loss can lie far higher. Over 8 eV ε₁ often grazes zero, so the plasmon can be many eV wide, and another zero could have counted. Its energy hasn't been tested against measurement."], "values": {"unscreened_plasma_energy_of_free_electrons_eV": 5.47, "lowest_plasmon_eV": 14.85, "interband_onset_eV": 0.58, "reflectance_percent": {"450 nm": 36, "550 nm": 44, "633 nm": 52, "650 nm": 52}, "permittivity_at_633_nm": {"ε1": -0.05, "ε2": 17}, "dip_in_reflectance": {"wavelength_nm": 450, "reflectance_percent": 36}, "interband_ε2": {"0.5 eV": 0.44, "0.75 eV": 3.3, "1 eV": 8.3, "1.25 eV": 14, "1.5 eV": 18, "2 eV": 16, "3 eV": 13, "5 eV": 13}, "plasmonic_quality_−ε1/ε2_at_633_nm": 0.0, "colour_CIELAB": {"L*": 73, "a*": 4, "b*": 9, "C*": 10}, "sunlight_absorbed_by_an_opaque_piece_percent": 49, "daylight_through_a_10_nm_film_percent": 34, "absorption_of_a_small_sphere_in_water_um2_per_um3": {"400 to 700 nm": 15, "700 to 1350 nm": 7.4}, "mean_interband_ε2_from_800_to_2500_nm": 9.2}, "structure": {"cell": {"a": 6.203}, "sites": [["Cu", "8c", 0.25, 0.25, 0.25], ["Zr", "4a", 0, 0, 0], ["Al", "4b", 0.5, 0.5, 0.5]], "relaxed_in": "r²SCAN", "starting_structure": "a calculated one from the Materials Project"}, "ground_state": {"method": "r²SCAN", "program": "dft", "energy_above_hull_meV_per_atom": 7, "magnetic_order": "none"}, "notes_on_the_results": {"notes": ["The mean ε₁ first rises through zero at 1.06 eV, but with an ε₂ of 12 that is too damped to count as a plasmon. The lowest zero that is sharp, or has little loss, is the plasmon at 14.85 eV.", "Up to 8 eV, the mean ε₂ of the transitions between bands has local peaks of 20 at 1.7 eV, 17 at 3.7 eV and 14 at 5.2 eV. It first reaches 1 at 0.58 eV. A clear window, in which it stays under 1 just above the plasmon, is looked for only where the plasmon lies under 5 eV.", "Between 0.5 and 5 eV, a small sphere of it in water absorbs with its most prominent peak at 2.40 eV, where its cross-section for each volume is 18 μm² per μm³ and ε is 2.3 + 11i. By 5 eV that cross-section has risen further, to 36. The sphere's plasmon needs ε₁ near −3.5 and a small ε₂."]}, "run_times": {"this_property": ["r²SCAN single point with independent-particle optics (4 atoms, 1,024 k-points, 24 empty bands): 40 s on 4 vCPUs (AMD EPYC)."]}}